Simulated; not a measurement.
{"defect": "interstitial H", "place": "0.8 Å into the amorphous HfO₂ from interface 2, the lower (001) face of Si under HfO₂", "stack": "HfO₂ on Si(001)", "series": ["interstitial H in a stack of HfO₂ on Si(001), by its depth at interface 2, the lower (001) face of Si under HfO₂"], "model": "The clean cell has 237 atoms and is 10.9 × 10.9 Å in the plane. It repeats 17 Å of Si and 14 Å of amorphous HfO₂, with no vacuum. The cell is a periodic stack of 17 Å of Si(001), at its own r²SCAN lattice in the plane, and 14 Å of amorphous HfO₂, of about 10.0 g/cm³. The channel's two faces have 24 Si–O and 4 Si–H bonds, and 2 Si–Si between their own atoms. The film has just enough oxygen to close every shell. The learned potentials NEP89 and PET-MAD melted the film and cooled it over about 160 ps, with restraints that kept the faces' chosen bonds, the layers and a small dipole, and kept it from crystallising. It was chosen from several such quenches for a clean gap and a weak field in the channel, in r²SCAN. r²SCAN made and undid 24 defects in it, to let it settle, and relaxed its atoms and its period. A real interface has many local structures, and this is only one model.", "method": "Plane-wave PAW DFT in our DFT code, with waves that fade out about a cutoff of 510 eV and end at 561, the one k-point (¼, ¼, ¼) and 0.01 eV of Gaussian smearing. The meta-GGA r²SCAN and the screened hybrid HSE06 each relaxed all the atoms, at a fixed lattice. The learned potential PET-MAD, which knows no charge, relaxed 70 starts near this site and proposed 29 forms. Rough neutral single points, and then the relaxed states' orbitals, suggested which charges could be stable with the Fermi level between about -1.6 and 2.7 eV on HSE06's scale below. No charge past ±4 was tried, nor past ±2 in a cell that differs from the clean one only by an O atom or an added H. r²SCAN relaxed the likeliest forms, and some that were built by rule, with the charge +1, 0 or −1. In each charge that it held, it also relaxed any new form among the lowest two that another learned potential found from those forms and 32 or more distortions. That search had two rounds, whose starts and forms are counted together, repeats included. The second had more and other distortions, and handed up to twice as many forms to r²SCAN. HSE06 relaxed the lowest of them and further starts, with the charge +1, 0 or −1. Each charge's lowest state was then solved again, in every functional, with a free spin and a search for lower electronic states. A charge counts only if it stays at the defect. Its periodic images are removed by this study's own solution of Komsa and Pasquarello's model, with a Gaussian charge and a fitted dipole between layers of calculated permittivity, lined up at the far atoms. As a check, HSE06 relaxed each state again in a cell of twice the area, without that search. A layer's band edges are calculated apart, in the same functional on a k-mesh, and lined up by the potential at its inner atoms. They are the bulk material's, and lack a thin layer's confinement, though a monolayer's are those of the lone sheet. A crystal's have r²SCAN's shift from spin–orbit coupling, which nothing else has, and a glass's lie in the tails of its bands. No energy has vibrations or temperature.", "known_errors": "Against 10 measured levels of dangling bonds at Si and SiC under SiO₂, HSE06 was 0.58 eV off on average (28% of the gap). That failed our check, as it did no better between like cases than predicting no change. On Si its +1/0 levels were on average 0.31 eV too low (28%), and its 0/−1 levels 0.13 eV too high (12%). On SiC those of a C adatom over a second-layer C, which may not be the measured centre, were 2.01 eV too high (62%). Against 46 measured levels of main-group defects in bulk crystals, placed in the middle of such stacks' channels, HSE06 gave a value for 43, and was 0.13 eV off on average (7% of the gap). That missed our marks, but beat predicting no change between like cases. Against 24 measured levels of transition metals placed likewise, HSE06 was 0.18 eV off on average (13% of the gap). That passed our check. Against 9 measured levels in insulators, which are less surely assigned, HSE06 gave a value for 7, and was 0.54 eV off on average (8% of the insulator's calculated gap), mostly too low. That missed our marks, but beat predicting no change between like cases. Against 36 measured valence offsets at insulators, HSE06 was 0.73 eV off on average (36% of their size), mostly too low. That missed our marks, but beat predicting no change between like cases. HSE06's isotropic hyperfine couplings were a median of 22% from 9 measured ones. That missed our marks, but beat predicting no change between like cases. This stack's HSE06 barrier for holes from Si into amorphous HfO₂, as a mean over its interfaces, is 0.20 eV (8%) under the median of 6 laboratories' measurements, which span 0.6 eV. This stack's HSE06 barrier for electrons from the valence edge of Si into amorphous HfO₂, as a mean over its interfaces, is 0.07 eV (2%) under one laboratory's measurement. A 4×4 k-mesh moved r²SCAN's formation energies of seven defects by up to 0.03 eV (about 1%) in a stack on Si that is 12 Å wide, and a Si vacancy's by 0.18 eV (about 5%) in one of 11 Å. The search for forms had one round unless the method says two, and it can miss a lower one, above all in a glass. After one round, a harder search put some charge over 0.1 eV lower in r²SCAN in 18 of 70 random defects, by 0.55 eV on average (19% of those formation energies) and up to 1.3. After two, a third round did so in 8 of 50 others, by 0.47 eV on average (23% of those formation energies) and up to 1.0. A state with fewer than two unpaired electrons had our DFT code's light search for lower electronic states, and its standard one lowered none of 180 such states. In 139 defects, VASP's r²SCAN levels on the same structures differed by 0.02 eV on average (0.8% of the first layer's HSE06 gap).", "notes": ["In HSE06's charge 0 the defect's rebonding has left Si16 short of a bond, about 5 Å away and 1.7 Å into the Si from interface 2, the lower (001) face of Si under HfO₂. In charge 0 an unpaired electron is centred there. A carrier on such an atom counts as staying at the defect, but the place given and the model of the images don't follow it there. ", "The defect may have further levels in its own layer's wider gap, since a charge whose orbital lies in the bands of Si can't be kept on it here.", "In charge −1 it lies 2.2 Å into the amorphous HfO₂ from interface 2, the lower (001) face of Si under HfO₂.", "At a level outside the gap of Si, one of the two charges would in time give its carrier to those bands. It stays at the defect here, since this thin cell's gap is wider or its own atoms hold it."], "conventions": "Edges, levels and orbitals count from each functional's own valence edge of Si, where that layer comes nearest to the defect. A formation energy has the Fermi level there, and exchanges atoms with H₂ molecules. Atoms keep their numbers in the clean stack. The near atoms' places count from the defect's centre, with z across the layers. Each is at its periodic image nearest that, so a bond may cross the cell's edge. An IAO charge is an atom's charge in our DFT code's intrinsic atomic orbitals. A distortion includes any shift of whole layers against each other, which so small a cell can exaggerate.", "band_edges_eV": {"HSE06": {"Si": {"valence": 0.0, "conduction": 1.13}, "amorphous HfO₂": {"valence": -2.84, "conduction": 2.71}}, "HISS": {"Si": {"valence": 0.0, "conduction": 1.41}, "amorphous HfO₂": {"valence": -3.2, "conduction": 3.15}}, "TASK": {"Si": {"valence": 0.0, "conduction": 1.0}, "amorphous HfO₂": {"valence": -2.58, "conduction": 2.73}}, "r²SCAN": {"Si": {"valence": 0.0, "conduction": 0.76}, "amorphous HfO₂": {"valence": -2.31, "conduction": 2.13}}, "G₀W₀ from HSE06, in the bulk crystal, on HSE06's scale, with no like correction to the defect's levels": {"known_error": "G₀W₀'s edges aren't shown to be better than the hybrids'. It has no vertex terms or vibrations, its gap of Si is 1.41 eV, or 26% over the 1.12 measured at room temperature, and a start from r²SCAN made seven crystals' gaps 6 to 15% narrower.", "Si": {"valence": -0.55, "conduction": 0.86}}}, "lowest held charges as the Fermi level rises through the gap of Si": {"HSE06": ["+1", "−1"], "HISS": ["+1", "−1"], "TASK": ["+1", "−1"], "r²SCAN": ["+1", "−1"]}, "charge_transition_levels": [{"charges": "+1/0", "eV": {"HSE06": 2.12, "HISS": 2.32, "TASK": 1.8, "r²SCAN": 1.65}, "against Si": {"over the conduction edge": ["HSE06", "HISS", "TASK", "r²SCAN"]}, "in_HSE06": {"both_charges_can_be_the_lowest": false, "mass_weighted_distortion_angstrom_root_u": 8.7, "note": "The two charges differ in their bonds, so the distortion and any relaxation energy include that rebonding, which may have a barrier.", "from the edges of Si, eV": {"over_valence": 2.12, "under_conduction": -0.99}, "from the edges of amorphous HfO₂, eV": {"over_valence": 4.96, "under_conduction": 0.6}, "at the fixed atoms of charge 0": {"relaxation_energy_eV": 2.35}, "eV in a cell of twice the area": 2.03}}, {"charges": "+1/−1", "eV": {"HSE06": 0.88, "HISS": 1.06, "TASK": 0.75, "r²SCAN": 0.59}, "against Si": {"in the gap": ["HSE06", "HISS", "TASK", "r²SCAN"]}, "in_HSE06": {"both_charges_can_be_the_lowest": true, "mass_weighted_distortion_angstrom_root_u": 24.8, "that without the shift of the whole Si against the rest": 22.4, "note": "The two charges differ in their bonds, so the distortion and any relaxation energy include that rebonding, which may have a barrier.", "from the edges of Si, eV": {"over_valence": 0.88, "under_conduction": 0.25}, "from the edges of amorphous HfO₂, eV": {"over_valence": 3.72, "under_conduction": 1.83}, "eV in a cell of twice the area": 0.92}}, {"charges": "0/−1", "eV": {"HSE06": -0.36, "HISS": -0.2, "TASK": -0.31, "r²SCAN": -0.47}, "against Si": {"under the valence edge": ["HSE06", "HISS", "TASK", "r²SCAN"]}, "in_HSE06": {"both_charges_can_be_the_lowest": false, "mass_weighted_distortion_angstrom_root_u": 26.0, "that without the shift of the whole Si against the rest": 23.1, "note": "The two charges differ in their bonds, so the distortion and any relaxation energy include that rebonding, which may have a barrier.", "from the edges of Si, eV": {"over_valence": -0.36, "under_conduction": 1.48}, "from the edges of amorphous HfO₂, eV": {"over_valence": 2.49, "under_conduction": 3.07}, "at the fixed atoms of charge 0": {"relaxation_energy_eV": 1.31}, "eV in a cell of twice the area": -0.19}}], "U = E(q+1) + E(q−1) − 2E(q), in eV, by q": {"0": {"HSE06": -2.47, "HISS": -2.53, "TASK": -2.11, "r²SCAN": -2.12}}, "charge_states": [{"charge": "+1", "formation_energy_eV": {"HSE06": -0.68, "HISS": -0.93, "r²SCAN": -0.34}, "in_HSE06": {"net_spin_moment_mu_B": 0, "atoms": [{"atom": "H238", "bonds_angstrom": {"O155": 0.961}, "iao_charge": 0.4}], "new_bonds_angstrom": {"O155–H238": 0.96}, "largest_move_of_a_host_atom_angstrom": {"within 5 Å": 0.3, "beyond": 0.1}, "included_correction_for_periodic_images_eV": -0.01, "near_atoms_angstrom": {"O117": [-1.05, -1.62, 0.88], "Hf211": [1.06, -0.57, -2.2], "Si1": [-2.22, -0.49, 1.14], "O175": [-0.61, 0.64, -2.39], "O123": [2.54, 0.53, -0.15], "O119": [-2.65, -0.16, -0.38], "O202": [-0.42, -2.05, -1.98], "O120": [0.7, 2.83, -0.14], "Si9": [-1.16, 1.21, 2.45], "Si4": [0.01, -2.74, 1.43], "Hf213": [-2.13, -0.73, -2.22], "H238": [-1.67, 2.59, -0.9], "Si2": [0.02, 2.97, 1.34], "Si5": [3.03, -0.24, 1.23], "Si12": [1.55, -1.47, 2.62], "O181": [2.36, -1.93, -1.58], "H122": [0.64, -3.43, 0.27], "O155": [-1.59, 3.2, -1.64]}}, "change of HSE06's formation energy in a cell of twice the area, eV": 0.01, "higher_forms_without_the_electronic_search": {"r²SCAN": [{"eV_higher": 0.38, "net_spin_moment_mu_B": 0, "new_bonds_angstrom": {"O175–H238": 0.98}}, {"eV_higher": 0.44, "net_spin_moment_mu_B": 0, "new_bonds_angstrom": {"O120–H238": 0.99}, "broken_bonds_angstrom": {"O158–Hf215": 3.1}}, {"eV_higher": 0.55, "net_spin_moment_mu_B": 0, "new_bonds_angstrom": {"O120–H238": 0.99}, "broken_bonds_angstrom": {"O158–Hf215": 3.22}}, {"eV_higher": 0.86, "net_spin_moment_mu_B": 0, "new_bonds_angstrom": {"Si2–H238": 1.65, "Si9–H238": 1.62}, "broken_bonds_angstrom": {"Si2–Si9": 3.06}}, {"eV_higher": 1.89, "net_spin_moment_mu_B": 0, "new_bonds_angstrom": {"Si1–H238": 1.54, "Hf211–H238": 2.38}, "broken_bonds_angstrom": {"Si1–Si16": 3.72, "O123–Hf211": 2.88}}]}}, {"charge": "0", "formation_energy_eV": {"HSE06": 1.44, "HISS": 1.4, "r²SCAN": 1.31}, "in_HSE06": {"net_spin_moment_mu_B": 1, "atoms": [{"atom": "H238", "bonds_angstrom": {"Si1": 1.551, "Hf211": 2.311}, "bond_angles_degrees": [137.5], "iao_charge": -0.24}, {"atom": "Si16", "bonds_angstrom": {"Si22": 2.347, "Si19": 2.37, "Si8": 2.382}, "bond_angles_degrees": [103.8, 107.1, 120.7], "iao_charge": -0.09, "iao_charge_in_the_clean_stack": -0.18}, {"atom": "Si1", "bonds_angstrom": {"H238": 1.551, "O119": 1.592, "O117": 1.621, "Si9": 2.357}, "bond_angles_degrees": [96.0, 101.3, 106.1, 107.9, 116.2, 125.6], "iao_charge": 1.18, "iao_charge_in_the_clean_stack": 1.07}], "new_bonds_angstrom": {"Si1–H238": 1.55, "Hf211–H238": 2.31}, "broken_bonds_angstrom": {"Si1–Si16": 3.47}, "largest_move_of_a_host_atom_angstrom": {"within 5 Å": 1.03, "beyond": 0.1}, "hirshfeld_spins": {"Si16": 0.52}, "hyperfine_couplings_MHz": [{"atom": "Si16", "isotope": "Si-29", "isotropic": -240.6, "principal_values": [-373.2, -174.9, -173.7]}, {"atom": "Si15", "isotope": "Si-29", "isotropic": -32.8, "principal_values": [-41.7, -29.4, -27.4]}, {"atom": "Si8", "isotope": "Si-29", "isotropic": 17.4, "principal_values": [9.6, 20.7, 21.8]}, {"atom": "Si22", "isotope": "Si-29", "isotropic": 9.9, "principal_values": [7.4, 10.2, 12.1]}], "localised_orbitals": [{"eV": 1.03, "spin": "down", "filling": 0.0, "share_on_the_near_atoms": 0.63, "largest_shares": {"Si16": 0.38}}], "included_correction_for_periodic_images_eV": 0.0, "near_atoms_angstrom": {"H238": [0.0, 0.0, 0.0], "Si1": [-1.36, -0.29, 0.68], "Hf211": [1.04, -0.48, -2.01], "O117": [-1.21, -1.86, 1.05], "O119": [-2.49, -0.21, -0.45], "O123": [2.53, 0.52, -0.16], "O175": [-0.61, 0.69, -2.48], "O202": [-0.4, -1.98, -1.93], "Si9": [-1.09, 1.23, 2.45], "O120": [0.75, 2.91, -0.15], "Si4": [0.02, -2.86, 1.49], "Hf213": [-2.11, -0.7, -2.35], "Si5": [3.01, -0.23, 1.22], "Si2": [0.05, 3.01, 1.3], "Si12": [1.55, -1.49, 2.61], "O181": [2.36, -1.91, -1.59], "H122": [0.67, -3.51, 0.32], "Si16": [-4.02, -1.53, 2.54], "Si19": [-2.64, -2.84, 3.95], "Si8": [5.26, -2.56, 1.12], "Si22": [-5.3, -0.14, 3.92]}}, "change of HSE06's formation energy in a cell of twice the area, eV": -0.08, "higher_forms_without_the_electronic_search": {"HSE06": [{"eV_higher": 0.18, "net_spin_moment_mu_B": 1, "new_bonds_angstrom": {"Si9–H238": 1.53}, "broken_bonds_angstrom": {"Si9–Si17": 3.22}}], "r²SCAN": [{"eV_higher": 0.19, "net_spin_moment_mu_B": 1, "new_bonds_angstrom": {"Si9–H238": 1.58}, "broken_bonds_angstrom": {"Si9–Si17": 2.74}}, {"eV_higher": 0.24, "net_spin_moment_mu_B": 1, "new_bonds_angstrom": {"Si2–H238": 1.47}, "broken_bonds_angstrom": {"Si2–Si10": 3.31}}]}}, {"charge": "−1", "formation_energy_eV": {"HSE06": 1.08, "HISS": 1.19, "r²SCAN": 0.83}, "in_HSE06": {"net_spin_moment_mu_B": 0, "atoms": [{"atom": "H238", "bonds_angstrom": {"Hf211": 1.924, "Hf169": 1.962}, "bond_angles_degrees": [102.5], "iao_charge": -0.24}, {"atom": "O116", "bonds_angstrom": {"Si5": 1.637, "Si8": 1.646}, "bond_angles_degrees": [160.7], "iao_charge": -0.92, "iao_charge_in_the_clean_stack": -0.88}, {"atom": "Hf153", "bonds_angstrom": {"O181": 2.013, "O126": 2.052, "O152": 2.078, "O204": 2.101, "O133": 2.195, "O230": 2.255}, "iao_charge": 1.6, "iao_charge_in_the_clean_stack": 1.58}, {"atom": "O123", "bonds_angstrom": {"Si5": 1.607, "Hf169": 2.006}, "bond_angles_degrees": [147.1], "iao_charge": -0.84, "iao_charge_in_the_clean_stack": -0.88}, {"atom": "Hf211", "bonds_angstrom": {"H238": 1.924, "O202": 2.001, "O184": 2.028, "O181": 2.03, "O175": 2.05, "O131": 2.23}, "iao_charge": 1.44, "iao_charge_in_the_clean_stack": 1.56}, {"atom": "Hf135", "bonds_angstrom": {"O193": 1.913, "O194": 2.077, "O234": 2.085, "O132": 2.183, "O229": 2.241, "O178": 2.352, "O191": 2.45}, "iao_charge": 1.56, "iao_charge_in_the_clean_stack": 1.6}, {"atom": "O237", "bonds_angstrom": {"Hf220": 2.03, "Hf223": 2.211, "Hf206": 2.265, "Hf205": 2.323}, "bond_angles_degrees": [97.3, 98.9, 99.8, 100.7, 104.6, 149.8], "iao_charge": -0.78, "iao_charge_in_the_clean_stack": -0.8}, {"atom": "Hf148", "bonds_angstrom": {"O140": 2.035, "O188": 2.043, "O150": 2.051, "O229": 2.135, "O200": 2.16, "O189": 2.374, "O221": 2.554}, "iao_charge": 1.55, "iao_charge_in_the_clean_stack": 1.54}], "new_bonds_angstrom": {"O128–Hf217": 2.4, "O131–Hf215": 2.35, "Hf135–O191": 2.45, "Hf148–O221": 2.55, "Hf169–O181": 2.34, "Hf169–H238": 1.96, "Hf211–H238": 1.92, "Hf215–O225": 2.36, "Hf223–O237": 2.21}, "broken_bonds_angstrom": {"O116–Hf153": 3.04, "O123–Hf211": 3.81, "Hf135–O237": 3.13, "Hf148–O162": 2.97, "Hf166–O177": 3.13, "Hf171–O200": 2.98, "O202–Hf213": 2.88}, "largest_move_of_a_host_atom_angstrom": {"within 5 Å": 1.1, "beyond": 0.58}, "included_correction_for_periodic_images_eV": 0.01, "near_atoms_angstrom": {"O117": [-1.0, -1.48, 0.87], "H238": [1.33, 0.99, -1.37], "Si1": [-2.22, -0.42, 1.14], "Hf211": [0.91, -0.55, -2.44], "O175": [-0.84, 0.51, -2.53], "O119": [-2.77, -0.21, -0.38], "Si4": [0.09, -2.55, 1.46], "O202": [-0.06, -2.23, -1.93], "O120": [0.64, 2.94, -0.07], "Si9": [-1.18, 1.32, 2.47], "O123": [3.12, 1.08, 0.19], "O181": [2.72, -0.98, -1.63], "Si12": [1.61, -1.23, 2.64], "Si2": [-0.01, 3.08, 1.39], "H122": [0.77, -3.27, 0.35], "Hf213": [-2.46, -0.66, -2.29], "Si5": [3.25, 0.09, 1.45], "Hf169": [3.22, 1.3, -1.8], "O131": [2.16, 0.9, -3.58], "O116": [4.23, -1.16, 1.06], "O184": [1.0, -1.19, -4.37], "Hf153": [4.54, -1.79, -1.9], "O230": [-4.26, -1.72, -2.74], "O152": [4.99, 0.23, -2.09], "O133": [4.1, -1.31, -3.99], "O204": [3.86, -3.63, -2.67], "Si8": [5.28, -2.41, 1.21], "Hf206": [2.65, -0.18, -5.31], "O126": [-5.44, -2.78, -0.35], "Hf223": [-5.16, 0.36, -4.07], "O188": [1.06, -0.08, -6.58], "O221": [2.7, 1.76, -6.02], "O194": [3.03, -1.92, -6.29], "O237": [4.78, 0.06, -6.04], "O140": [-0.04, 2.51, -7.34], "Hf148": [1.34, 1.23, -8.12], "Hf205": [-4.29, -0.78, -7.23], "Hf220": [4.7, 1.91, -6.86], "O229": [3.32, 0.44, -8.19], "Hf135": [3.61, -1.78, -8.29], "O150": [0.84, -0.38, -9.28], "O193": [2.17, -3.0, -8.58], "O200": [2.33, 3.08, -8.61], "O234": [5.43, -2.54, -7.59], "O189": [0.17, 2.34, -9.86], "O178": [5.54, -0.67, -9.04], "O132": [3.38, -1.01, -10.31], "O191": [4.46, -3.3, -10.01]}}, "change of HSE06's formation energy in a cell of twice the area, eV": 0.08, "higher_forms_without_the_electronic_search": {"r²SCAN": [{"eV_higher": 0.25, "net_spin_moment_mu_B": 0, "new_bonds_angstrom": {"Hf211–H238": 1.88}}, {"eV_higher": 0.95, "net_spin_moment_mu_B": 0, "new_bonds_angstrom": {"Si9–H238": 1.61}, "broken_bonds_angstrom": {"Si9–Si17": 2.82}}, {"eV_higher": 1.03, "net_spin_moment_mu_B": 0, "new_bonds_angstrom": {"Si1–H238": 1.58}}, {"eV_higher": 1.43, "net_spin_moment_mu_B": 0, "new_bonds_angstrom": {"Si5–Hf169": 3.09, "O123–H238": 0.99, "O128–Hf217": 2.39, "O131–Hf215": 2.43, "Hf135–O191": 2.47, "Hf148–O221": 2.65, "Hf169–O181": 2.55, "Hf215–O225": 2.43, "Hf223–O237": 2.25}, "broken_bonds_angstrom": {"Si5–O123": 2.95, "Hf135–O237": 3.1, "Hf166–O177": 3.08, "Hf171–O200": 2.97}}]}}], "agreement_of_the_functionals": {"formation_energies_of_one_sign": "3 of 3"}, "run_times": ["r²SCAN relaxation in our DFT code, 33 runs (237 to 238 atoms): 120 to 1,426 s each on 16 vCPUs (AMD EPYC, AMD EPYC 9755, Intel Xeon, Intel Xeon 6975P-C).", "search of the defect's forms with the learned potential PET-MAD, 2 runs (238 atoms): 633 to 638 s each on 16 vCPUs (AMD EPYC).", "r²SCAN single point with a search for lower states in our DFT code, 6 runs (237 to 238 atoms): 243 to 505 s each on 16 vCPUs (AMD EPYC, AMD EPYC 9755, Intel Xeon).", "r²SCAN rough single points on the proposed forms in our DFT code, 5 runs (238 atoms): 66 to 272 s each on 16 vCPUs (AMD EPYC, Intel Xeon).", "relaxations with a learned potential, and not DFT, 6 runs (238 atoms): 8 to 18 s each on one shared H100.", "HSE06 relaxation in our DFT code, 3 runs (237 to 238 atoms): 712 to 1,408 s each on 16 vCPUs (AMD EPYC, Intel Xeon, Intel Xeon 6975P-C).", "HSE06 single point with a search for lower states in our DFT code, 6 runs (237 to 238 atoms): 1,159 to 2,864 s each on 32 vCPUs (AMD EPYC, Intel Xeon).", "HSE06 relaxation in our DFT code, 2 runs (238 atoms): 832 to 1,452 s each on 32 vCPUs (AMD EPYC, AMD EPYC 9755).", "HISS single point with a search for lower states in our DFT code, 4 runs (237 to 238 atoms): 1,365 to 1,806 s each on 32 vCPUs (AMD EPYC, Intel Xeon).", "TASK single point with a search for lower states in our DFT code, 4 runs (237 to 238 atoms): 240 to 495 s each on 16 vCPUs (AMD EPYC, Intel Xeon).", "HSE06 relaxation in our DFT code (474 atoms): 61 s on one H200.", "HSE06 relaxation in our DFT code, 3 runs (475 atoms): 64 to 117 s each on one H100."]}